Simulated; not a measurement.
{"formula": "NaGdCu6O8", "space_group": "Pm-3", "property": "refractive index and optical absorption", "method": {"name": "r²SCAN by independent particles, moved to HSE06's gap, without excitons, local fields, phonons or spin–orbit coupling", "program": "dft", "known_error": "We have no test on magnets, and in our tests on 54 other crystals with direct gaps over 1.2 eV, it missed the refractive index measured below the gap by 3% on average."}, "notes": ["The onsets share the error of HSE06's gap. In our tests on 44 magnetic insulators of 3d metals, HSE06 missed the measured gap, mostly an edge of absorption, by 0.7 eV on average, and was usually too wide.", "The remaining notes are on the crystal's structure and ground state.", "r²SCAN binds monovalent Cu in oxides too weakly against divalent Cu and the metal, by about 0.1 eV for each Cu atom in our test against measurement. So it makes Cu₂O unstable against CuO and Cu, though the real one is stable.", "r²SCAN can choose the wrong magnetic order, or give one to a crystal that really has none."], "caution": "Some of these results are doubtful; see the notes after them.", "values": {"refractive_index_at_long_wavelengths": 2.6, "electronic_permittivity": 6.76, "refractive_index_at_589_nm": 2.9, "abbe_number": null, "onset_of_direct_absorption_at_1_per_μm_eV": 2.58, "onset_above_band_gap_eV": 0.26, "onset_of_direct_absorption_at_10_per_μm_eV": 2.94, "direct_absorption_at_589_nm_per_μm": 0, "efficiency_of_an_ideal_solar_cell_0.5_μm_thick_by_direct_absorption_percent": 9.5}, "structure": {"cell": {"a": 5.543}, "sites": [["Na", "1a", 0, 0, 0], ["Gd", "1b", 0.5, 0.5, 0.5], ["Cu", "6f", 0.2423, 0, 0.5], ["O", "8i", 0.2527, 0.2527, 0.2527]], "relaxed_in": "r²SCAN", "starting_structure": "a calculated one, made by putting other elements into a structure from the Materials Project or the Crystallography Open Database and relaxing it with the learned potential PET-OMat"}, "ground_state": {"method": "r²SCAN", "program": "dft", "energy_above_hull_meV_per_atom": 17, "magnetic_order": "antiferromagnetic"}, "notes_on_the_results": {"notes": ["Every transition is moved up by 2.23 eV, which makes the least direct gap 2.58 eV, as in HSE06. The band gap in HSE06 is 2.32 eV, and without phonons nothing is absorbed between the two.", "The transition across r²SCAN's least direct gap is weak: its Kane energy 2|p|²/m is 0.06 eV, as a mean over polarisations. No transition at that point up to 3.0 eV higher has a mean Kane energy of 1 eV.", "The polarisations' onsets lie close together: their spread, from where one reaches 1 per μm to where all do, is 0.05 eV.", "Up to 10 eV, the mean ε₂, smoothed by 0.1 eV, has peaks of 12 at 3.4 eV and 5.0 at 7.1 eV.", "The mean index rises by 0.4312 from 656 to 486 nm, for an Abbe number of 4.4, which doesn't count, since the crystal absorbs at or near those wavelengths.", "Sunlight (AM1.5G) offers 8.6 mA/cm² above the band gap of 2.32 eV, of which a film 500 nm thick on a mirror, with no reflection at its front, absorbs 5.1 by direct transitions. With only the radiative loss of a perfect absorber with that gap, a film's efficiency would be 9.5%. That is as uncertain as the absorption near the edge.", "The shift exceeds the gap that it corrects, so the strength of the absorption near the edge is uncertain. Where that absorption is strong, the index is uncertain too, even at long wavelengths. In a magnet one shift for all transitions is crude, and those within an ion's own shell, which colour many such crystals, are missing. Its magnetic order, with its orbitals, has less symmetry than the given structure, and so adds to any difference between polarisations. Domains, or warmth, would average that part out. r²SCAN misplaces the f levels of Gd, so the transitions from or to them are unreliable.", "The order of its spins splits polarisations that the given structure makes alike, so the spread of the onsets is unsure, and the birefringence may owe something to that order.", "The remaining notes are on the crystal's structure and ground state.", "In its magnetic order, a distortion shifts atoms by up to 0.02 Å, which is averaged out in the structure that is given.", "Without a U, the gap in r²SCAN of a compound with moments on an open d shell can be several times too narrow."]}, "run_times": {"this_property": ["HSE06 single point with band energies (32 atoms, 30 k-points, bands at 8 k-points, spin-polarised): 1.7 min on 32 vCPUs (Intel Xeon).", "r²SCAN single point with independent-particle optics (32 atoms, 135 k-points, 294 bands, k·p interpolation between the k-points, spin-polarised): 7.8 min on 16 vCPUs (Intel Xeon).", "r²SCAN single point with independent-particle optics (32 atoms, 135 k-points, 1 k-point for the optics, 60 empty bands, spin-polarised): 5.7 min on 16 vCPUs (Intel Xeon).", "Together these used 4.5 vCPU-hours."]}}